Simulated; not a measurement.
{"formula": "LuBiCd2O6", "space_group": "R-3", "property": "refractive index and optical absorption", "method": {"name": "r²SCAN by independent particles, moved to HSE06's gap, without excitons, local fields, phonons or spin–orbit coupling", "program": "dft", "known_error": "In our tests on 54 crystals with direct gaps over 1.2 eV, it missed the refractive index measured below the gap by 3% on average, while Abbe numbers were about a quarter too high, and absorption near the edge was often only half the measured."}, "notes": ["If p, d or f levels of Bi form a band edge, spin–orbit coupling mixes them, which can brighten a weak or forbidden transition, though not one that parity forbids.", "r²SCAN puts lutetium's filled 4f level too high, so it may form the valence top here or mix into it, where a real crystal's doesn't.", "The onsets share the error of HSE06's gap. In our tests on 31 oxides and halides of Zn, Cd, Ga, In, Ge, Sn or Sb, HSE06's gap was nearly always narrower than the measured one, by 0.55 eV on average.", "The remaining notes are on the crystal's structure and ground state.", "The gap of an oxide of Zn, Cd, In or tetravalent Sn in r²SCAN is often half the real one.", "With spin–orbit coupling a gap in r²SCAN is usually too narrow, so it needn't be nearer the real one than the gap without."], "structure": {"cell": {"a": 5.702, "c": 14.516}, "sites": [["Lu", "3a", 0, 0, 0], ["Bi", "3b", 0, 0, 0.5], ["Cd", "6c", 0, 0, 0.2706], ["O", "18f", 0.0196, 0.3909, 0.2527]], "relaxed_in": "r²SCAN", "starting_structure": "a calculated one, made by putting other elements into a structure from the Materials Project or the Crystallography Open Database and relaxing it with the learned potential PET-OMat"}, "values": {"refractive_index_at_long_wavelengths": 2.15, "electronic_permittivity": 4.62, "refractive_index_at_589_nm": 2.26, "refractive_index_at_589_nm_by_polarisation": {"across c": 2.27, "along c": 2.25}, "birefringence_at_long_wavelengths": 0.022, "birefringence_at_589_nm": 0.017, "abbe_number": null, "onset_of_direct_absorption_at_1_per_μm_eV": 2.75, "onset_above_band_gap_eV": 0.23, "onset_of_direct_absorption_at_10_per_μm_eV": 3.39, "direct_absorption_at_589_nm_per_μm": 0, "efficiency_of_an_ideal_solar_cell_0.5_μm_thick_by_direct_absorption_percent": 7.4}, "ground_state": {"method": "r²SCAN", "program": "dft", "energy_above_hull_meV_per_atom": 14, "magnetic_order": "none"}, "notes_on_the_results": {"notes": ["Every transition is moved up by 0.97 eV, which makes the least direct gap 2.52 eV, as in HSE06. That is also its band gap.", "The transition across r²SCAN's least direct gap, at Γ, is forbidden or nearly so: its Kane energy 2|p|²/m is under 0.01 eV. The first transition at that point whose mean Kane energy is 1 eV or more lies 0.21 eV higher.", "The polarisations' onsets lie close together: their spread, from where one reaches 1 per μm to where all do, is 0.08 eV.", "Up to 10 eV, the mean ε₂, smoothed by 0.1 eV, has peaks of 4.3 at 4.2 eV, 4.4 at 7.6 eV and 5.7 at 9.2 eV.", "The mean index rises by 0.1250 from 656 to 486 nm, for an Abbe number of 10.1, which doesn't count, since the crystal absorbs at or near those wavelengths.", "Sunlight (AM1.5G) offers 6.0 mA/cm² above the band gap of 2.52 eV, of which a film 500 nm thick on a mirror, with no reflection at its front, absorbs 3.7. With only the radiative loss of a perfect absorber with that gap, a film's efficiency would be 7.4%.", "The remaining notes are on the crystal's structure and ground state.", "The crystal lies 14 meV per atom above another structure of this formula, one built by analogy with a form of Ca₂LuBiO₆, in space group P2_1/c."]}, "run_times": {"this_property": ["HSE06 single point with band energies (10 atoms, 4×4×4 k-mesh, bands at 1 k-point): 9 s on 16 vCPUs (Intel Xeon 6975P-C).", "r²SCAN single point with independent-particle optics (10 atoms, 5×5×5 k-mesh, 94 bands, k·p interpolation between the k-points): 61 s on 4 vCPUs (Intel Xeon).", "r²SCAN single point with independent-particle optics (10 atoms, 5×5×5 k-mesh, 1 k-point for the optics, 20 empty bands): 6 s on 4 vCPUs (AMD EPYC).", "Together these used 6.9 vCPU-minutes."]}}